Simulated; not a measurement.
{"formula": "Ca3Se2S", "space_group": "P-3m1", "property": "lattice thermal conductivity", "of": {"temperature_K": 600}, "method": {"name": "the phonons' Boltzmann equation with three-phonon, four-phonon and isotope scattering, and wave-like tunnelling between branches, on forces from r²SCAN+rVV10", "program": "The DFT code, phono3py 4.13 and FourPhonon 1.3, with our own scripts for the force constants", "known_error": "In our test of r²SCAN near 300 K on 44 crystals that are bonded in three dimensions, it lay typically 13% above single crystals' measured values and 50% above polycrystals', and one in ten was off by a factor of 2."}, "notes": ["Se and S are ordered here on sites with like surroundings, over which a real sample may mix them at random. The conductivity is the ordered model's. Scattering by disorder is left out, so the disordered alloy's may be several times lower, above all where it mixes unlike masses.", "The conductivity is a mean over directions, for the perfect lattice as it is at 0 K, whether or not that survives to this temperature.", "The force constants were fitted to the forces in 124 randomly displaced supercells, with Born charges found by perturbation theory with r²SCAN.", "The strongest bonds set the cubic forces' share, which says little of a loosely held atom.", "The carriers' medians are weighted by the heat that each mode carries, and that of the free path needn't be the product of the other two. These medians follow whichever modes still carry the heat, so more scattering can raise them.", "Branches are counted from the lowest at each wavevector.", "The phonons' mesh has 2,023 wavevectors, and a listed mode's share of the heat is that of all its equivalent wavevectors together. The modes nearest Γ also stand for the longer waves that the mesh misses, so their shares, and those of the lowest frequencies, depend on the mesh. The four-phonon rates are sampled at random, so the lifetime and share of a mode that is scattered mostly that way can be far off.", "Tunnelling between branches is in the conductivity, and is left out of the shares of the heat and of the medians.", "An element's sites are numbered in the order in which the structure lists them.", "Wavevectors q are in the reciprocal axes of the conventional cell.", "The remaining notes are on the crystal's structure and ground state.", "The gap in r²SCAN+rVV10 is typically 20 to 30% too narrow, by our tests."], "values": {"conductivity_W_per_m_K": 4.5, "conductivity_by_axis_W_per_m_K": {"a": 4.7, "b": 4.7, "c": 4.1}, "isotopically_pure_conductivity_W_per_m_K": 4.6, "conductivity_in_100_nm_grains_W_per_m_K": 3.5, "conductivity_by_axis_within_one_100_nm_grain_W_per_m_K": {"a": 3.7, "b": 3.7, "c": 2.9}, "frequency_below_which_heat_is_carried_in_100_nm_grains_cm-1": {"50%": 92, "90%": 165}, "percent_of_heat_by_the_lowest_three_branches_in_100_nm_grains": 62, "lattice_thermal_diffusivity_mm2_per_s": 2.7, "isochoric_heat_capacity_MJ_per_m3_K": 1.65, "heat_carriers": {"median_free_path_nm": 15, "median_speed_km_per_s": 2.6, "median_lifetime_ps": 5.9, "percent_of_heat_capacity_that_carries_half_the_heat": 3.1}, "frequency_below_which_heat_is_carried_cm-1": {"50%": 79, "90%": 152}, "percent_of_heat_by_frequency_cm-1": {"0 to 40": 22, "40 to 60": 15, "60 to 80": 13, "80 to 100": 17, "100 to 120": 14, "120 to 140": 7, "140 to 160": 3, "160 to 180": 3, "180 to 200": 1, "over 200": 5}, "percent_of_heat_by_branch": {"1": 31, "2": 21, "3": 19, "4": 6, "5": 7, "6": 4, "7 to 18": 12}, "modes_that_carry_the_most_heat": [{"branch": 2, "at": "q = (1/17, 0, 1/7)", "equivalent_wavevectors": 6, "frequency_cm-1": 22, "speed_km_per_s": 2.9, "lifetime_ps": 130, "percent_of_heat": 3.2}, {"branch": 1, "at": "q = (1/17, 0, 1/7)", "equivalent_wavevectors": 6, "frequency_cm-1": 22, "speed_km_per_s": 2.9, "lifetime_ps": 120, "percent_of_heat": 3.1}, {"branch": 1, "at": "q = (1/17, 1/17, 0)", "equivalent_wavevectors": 6, "frequency_cm-1": 29, "speed_km_per_s": 3.0, "lifetime_ps": 110, "percent_of_heat": 2.6}, {"branch": 3, "at": "q = (0, 0, 1/7)", "equivalent_wavevectors": 2, "frequency_cm-1": 25, "speed_km_per_s": 5.3, "lifetime_ps": 66, "percent_of_heat": 2.0}, {"branch": 1, "at": "q = (2/17, 1/17, 1/7)", "equivalent_wavevectors": 12, "frequency_cm-1": 45, "speed_km_per_s": 2.7, "lifetime_ps": 46, "percent_of_heat": 1.5}, {"branch": 3, "at": "q = (1/17, 0, 0)", "equivalent_wavevectors": 6, "frequency_cm-1": 30, "speed_km_per_s": 5.6, "lifetime_ps": 12, "percent_of_heat": 1.4}, {"branch": 1, "at": "q = (1/17, 1/17, 2/7)", "equivalent_wavevectors": 12, "frequency_cm-1": 39, "speed_km_per_s": 2.8, "lifetime_ps": 37, "percent_of_heat": 1.3}, {"branch": 3, "at": "q = (0, 1/17, 1/7)", "equivalent_wavevectors": 6, "frequency_cm-1": 39, "speed_km_per_s": 5.3, "lifetime_ps": 14, "percent_of_heat": 1.2}], "heat_capacity_weighted_anharmonic_linewidth_percent_of_frequency": 2.0, "cubic_forces_at_classical_thermal_displacements_percent_of_harmonic": 25, "four_phonon_percent_of_heat_carrying_phonons_scattering": 16, "tunnelling_percent_of_conductivity": 5}, "structure": {"cell": {"a": 4.122, "c": 10.1}, "sites": [["Ca", "1a", 0, 0, 0], ["Ca", "2d", "1/3", "2/3", 0.341], ["Se", "2d", "1/3", "2/3", 0.8296], ["S", "1b", 0, 0, 0.5]], "relaxed_in": "r²SCAN+rVV10", "starting_structure": "a calculated one from the Open Quantum Materials Database"}, "ground_state": {"method": "r²SCAN+rVV10", "program": "dft", "energy_above_hull_meV_per_atom": 6, "magnetic_order": "none"}, "notes_on_the_results": {"notes": ["The conductivity would be 26% higher without four-phonon scattering, and unchanged in the relaxation-time approximation.", "Our own correction for the longest sound waves, which phono3py's mesh samples poorly, gives 6% of the conductivity.", "The grains' walls are taken to scatter every phonon. The conductivity in grains includes 0.22 W/(m K) of tunnelling, which was calculated again with the walls' scattering added to the modes' widths. The values by axis within one grain include tunnelling.", "Tunnelling isn't calculated again for the mean values without four-phonon scattering and with one isotope of each element, but is held at 0.22 W/(m K).", "By the fitted force constants, the lowest optical mode at Γ is 101 cm⁻¹, moving the atoms mostly perpendicular to c, with 75% of its kinetic energy on Se and 25% on Ca (25% on Ca2); and the lowest mode of the waves that double the cell, at A, is 55 cm⁻¹, moving the atoms mostly perpendicular to c, with 68% of its kinetic energy on Se and 32% on Ca (22% on Ca1 and 11% on Ca2). A mode can be low because its atoms are heavy, so these shares needn't show which atom is held most loosely.", "A separate calculation of its harmonic spectrum, by frozen waves, found no imaginary mode at its own wavevectors."]}, "run_times": {"this_property": ["Drawing of randomly displaced supercells: 1 s on 4 vCPUs (AMD EPYC).", "r²SCAN+rVV10 single point, 96 runs: from 10 s (18 atoms, 16 k-points) to 23 s (30 atoms, 8 k-points) on 4 vCPUs (AMD EPYC), summing to 27 min.", "r²SCAN+rVV10 single point, 32 runs: from 6 s (24 atoms, 16 k-points) to 22 s (30 atoms, 36 k-points) on 16 vCPUs, summing to 5.9 min.", "r²SCAN DFPT permittivity and Born charges with their ground state (6 atoms, 72 k-points, further k-points of its own for the field's response): 20 s on 4 vCPUs (AMD EPYC).", "phono3py and FourPhonon, phonon Boltzmann transport with three-phonon scattering and randomly sampled four-phonon processes, after a fit of force constants to given forces (6 atoms, 2,023 three-phonon q-points): 3.2 min on 16 vCPUs (AMD EPYC).", "Together these used 4.2 vCPU-hours."]}}